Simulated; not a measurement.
{"series": "The residual resistivity of AuAl2 (fluorite) as it loses its order", "what_changes": "the long-range chemical order, and lastly the lattice", "about": "These values are gathered from the members' own records, and the series may have further members that aren't given here. A pair of members is compared in the methods that have both. The methods disagree on it if two put it in opposite orders, each by more than any stated margin, and it's otherwise too close to tell if one is within that margin. Signs are counted likewise. A percentage is null where the mean size is within the margin. Agreement between methods doesn't show that they're right.", "quantities": [{"quantity": "the residual resistivity, in µΩ·cm", "methods_and_checks": [{"for": ["an order of 0.74", "an order of 0.00"], "about": "The Kubo–Greenwood formula on plane-wave DFT in VASP, with our own extrapolation from an added scattering rate η to none, in three random supercells of about 200 sites, with their atoms at rest after relaxations by a learned potential and then PBEsol. The cells' scatter leaves a value unsure by several per cent or more, in all the methods alike, so close members' order is unsure. We didn't calculate whether a crystal would hold so much disorder. We compared about 680 of our results with about 3 defects for each 100 sites, in PBEsol, with the dilute limit by another method and program, which they needn't match exactly. In hosts with ample carriers, about 530 defects with no spin gave a median of 0.99 times that limit, with four fifths between 0.78 and 1.22 times, and all between 0.3 and 2.5. Another 70 weak scatterers, whose limit is under 5 µΩ·cm, gave 0.8 to 2.3 times, and 34 that were run with spin 0.2 to 1.9. In semimetals and other hosts with few carriers, 46 gave 0.1 to 3.3 times. That leaves out the cases that we call unresolved and ten whose guests lay in another place, and no larger amount was compared. The functionals share these errors, so their spread is no bound on them. This method narrowly passed its lab check on crystals. r²SCAN (or PBEsol, for three with moments) was off by a factor of 1.32 on average, where our limit for passing is 1.35, against the measured residual resistivities of 21 crystals with 2 to 26% of vacancies or solutes. It gave 0.6 to 1.3 times the measured value, but 3.5 times for one nitride whose perfect crystal is unstable. It put in the right order all ten pairs that differ only in amount, and whose measured values differ by over 20%. None had interstitials or exchanged atoms, and none was of NiAl, TiN, Ru, Mo, Rh or Ir."}, {"for": ["amorphous"], "about": "The Kubo–Greenwood formula on plane-wave DFT in VASP, with our own extrapolation from an added scattering rate η to none, in three glasses of about 140 atoms that a learned potential quenched, with their atoms at rest after relaxations by a learned potential and then PBEsol. The cells' scatter leaves a value unsure by several per cent or more, in all the methods alike, so close members' order is unsure. We haven't tested the size of the glass's cell, or the speed of its quench. This method missed its lab check on glasses. r²SCAN (or PBEsol, for one with moments) was off by a factor of 1.5 on average, where our limit for passing is 1.35, against the measured resistivities of 14 amorphous alloys of transition metals with Si, Al or N. It was too low for 12 of them, and sevenfold too low for the richest in Si. It also put two of Ti with Si in the wrong order, among three pairs that differ only in composition. All were of two elements, only one had N, and none had Cu, Ru, Rh, Ir, B, C, O or two transition metals."}], "members": [{"member": "an order of 0.74", "note": "Spin–orbit coupling, which these values lack, raised the resistivity of a lone defect of their sort by 41% in our other runs.", "r²SCAN": 29.4, "PBEsol": 27.1, "LDA": 26.9}, {"member": "an order of 0.00", "note": "In the relaxation up to 56% of a cell's atoms on sites moved by over 0.6 Å, so the lattice has partly rebuilt itself, and the name says only how it began. A cell changed its shape by 5%, which a film's surroundings might not allow. A relaxation stopped early, with forces of up to 0.60 eV/Å and pressures of up to 0.1 GPa.", "r²SCAN": 84.5, "PBEsol": 77.1, "LDA": 76.5}, {"member": "amorphous", "r²SCAN": 82.2, "PBEsol": 73.9, "LDA": 73.9}], "agreement": {"margin": 2.0, "all methods": {"on_each_member's_sign": {"agree": 3, "disagree": 0}, "on_each_pair's_order": {"agree": 3, "disagree": 0}}, "PBEsol against r²SCAN": {"on_each_member's_sign": {"agree": 3, "disagree": 0}, "on_each_pair's_order": {"agree": 3, "disagree": 0}, "mean_difference": -6.0, "mean_absolute_difference_as_percent_of_the_mean_size": 9.2, "mean_absolute_difference_in_changes_between_members_as_percent_of_their_mean_size": 10.9}, "LDA against r²SCAN": {"on_each_member's_sign": {"agree": 3, "disagree": 0}, "on_each_pair's_order": {"agree": 3, "disagree": 0}, "mean_difference": -6.27, "mean_absolute_difference_as_percent_of_the_mean_size": 9.6, "mean_absolute_difference_in_changes_between_members_as_percent_of_their_mean_size": 10.5}}}]}